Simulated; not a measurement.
{"formula": "Dy(NO3)3", "space_group": "P2_1/c", "property": "band gap", "method": {"name": "HSE06, without phonons or spin–orbit coupling", "program": "our DFT code"}, "notes": ["The nitrate ion also absorbs light near 4.1 eV, by an excitation within the ion, which a band gap leaves out (in water at 303 nm: Holliman et al., 2017, Sci. Rep. 7, 11105).", "Real 4f levels can lie within the gap, and absorb light below it.", "The remaining notes are on the crystal's structure and ground state.", "Dy is calculated as trivalent, with its 4f electrons held in the core, so their moment and levels are left out. Its PAW file is pslibrary's, regenerated with an added f projector that was set by agreement with VASP."], "structure": {"cell": {"a": 10.854, "b": 6.087, "c": 9.54, "beta": 93.05}, "sites": [["Dy", "4e", 0.2377, 0.1786, 0.2109], ["N", "4e", 0.0079, 0.1115, 0.6721], ["N", "4e", 0.2891, 0.7297, 0.1947], ["N", "4e", 0.3842, 0.2147, 0.9691], ["O", "4e", 0.0477, 0.2629, 0.0808], ["O", "4e", 0.0787, 0.0691, 0.7778], ["O", "4e", 0.0973, 0.5337, 0.8417], ["O", "4e", 0.2218, 0.6777, 0.601], ["O", "4e", 0.2651, 0.231, 0.9561], ["O", "4e", 0.3143, 0.5314, 0.1868], ["O", "4e", 0.3319, 0.6571, 0.7951], ["O", "4e", 0.4286, 0.1543, 0.0851], ["O", "4e", 0.4436, 0.2391, 0.3678]], "relaxed_in": "r²SCAN+rVV10", "starting_structure": "a calculated one from the Materials Project"}, "values": {"band_gap_eV": 5.35, "gap_type": "direct", "valence_top_at": "Γ", "conduction_bottom_at": "Γ", "least_direct_gap_eV": 5.35}, "ground_state": {"method": "r²SCAN+rVV10", "program": "our DFT code", "energy_above_hull_meV_per_atom": 0, "band_gap_eV": 3.9, "magnetic_order_without_4f_moments": "none"}, "notes_on_the_results": {"on_the_method": {"known_error": "In our tests on crystals other than halides to which it gave 4 to 6 eV, HSE06 missed 14 measured band gaps by 0.4 eV on average, nearly always too narrow, and 28 edges of absorption by as much, either way."}}, "run_times": {"this_property": ["Our DFT code, HSE06 single point with band energies (52 atoms, 12 k-points, bands at 6 k-points): 5.1 min on 16 vCPUs (AMD EPYC)."]}}